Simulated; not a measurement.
{"material": "Hf₅Sn₃ on InGaP₂(001)", "family": "metallic compounds on III–V and II–VI semiconductors", "design": {"semiconductor": "InGaP2", "face": "(001)", "contact": "Hf5Sn3"}, "name": "Hf₅Sn₃ on InGaP₂(001)", "semiconductor": "InGaP2", "semiconductor_face": "(001)", "contact": "Hf5Sn3", "contact_structure": "relaxed from COD 1523285", "contact_space_group": "P6_3/mcm", "spin": "none, so any magnetic order is left out", "terminating_element": null, "segregated_element": null, "method": "Periodic cells of alternating semiconductor and contact, each with two interfaces and its own orientation of the contact, which takes the strain. The learned potential PET-MAD chose each cell's endings and arrangement. Our DFT code then relaxed all but the semiconductor's middle in r²SCAN (PAW, 480 eV). A barrier joins r²SCAN's Fermi level to the bulk's HSE06 band edges through the electrostatic potential in that middle, with spin–orbit coupling in the valence edge. It and the interface energy are means of the cell's two interfaces. The interface energy is against the bulk semiconductor and the strained contact, whose strain energy is the learned potential's, at the chemical potentials given, which are in the middle of any range that is left free, and against the pure element for any added atoms. That with no reservoir has each cell at the potentials that favour it least, of those that the two crystals allow with the difference between the two mixed elements held as given. A relaxation has settled once its forces are under 0.12 eV/Å and the next step promises under 0.03 eV, or once they are under 0.35 eV/Å and two steps have gained under 0.03 eV.", "check_against_measurements": {"summary": "This method failed its comparison with measurements on such contacts. Against 47 published barriers of cleanly laid contacts on III–V crystals, nearly all pure metals and two on an antimony-covered face, it was 0.30 eV off (root mean square), and 0.19 eV too low on average. The difference between two contacts on one crystal was 0.22 eV off, which is worse than the 0.17 eV of predicting none, though the difference between two semiconductors under one metal did beat that. These compounds, the ordered alloys and interface energies are unchecked. So these values are this method's, and aren't known to be a real contact's.", "properties": {}}, "notes": ["every interface is clean and at 0 K; the search lets the outer 3 to 4 Å of each crystal mix, which for a reactive metal can take up most or all of the contact, as that may be only 11 Å thick", "the search is short and can miss the lowest arrangement, and the barriers have no image lowering or band bending", "the k-mesh is shifted to leave out the zone's centre, so states at a band's very edge aren't sampled; a negative barrier means that the Fermi level lies in the band, and its size is rough", "VASP supplied the band edges' small steps from the k-mesh to the true extrema, and the spin–orbit shift", "the two mixed elements' chemical potentials differ as the energies of formation of InP and GaP do, or as nearly as the contact allows", "InGaP₂ is an ordered crystal, which stands for the alloy with equal parts"], "caution": "Some of these results are doubtful; see the notes after them.", "electron_barrier_eV": 0.64, "hole_barrier_eV": 1.09, "hse06_band_gap_eV": 1.73, "interface_energy_J_per_m2": -0.32, "interface_energy_with_no_reservoir_J_per_m2": 0.19, "values_are": "means over the cells", "cells_without_a_result": 0, "barrier_standard_error_eV": 0.1, "barrier_standard_error_is": "from the difference between a cell's two interfaces", "chemical_potentials_against_the_elements_eV": {"In": -0.35, "Ga": -0.64, "P": -0.35, "Hf": -0.38, "Sn": -0.64}, "cells": [{"contact_face": "(10-10)", "contact_strains_percent": [5.2, -4.8], "area_angstrom2": 96.1, "formula": "Ga24Hf39In24P57Sn16", "electron_barrier_eV": 0.74, "hole_barrier_eV": 0.99, "interface_energy_J_per_m2": -0.62, "k_mesh": [4, 2, 1], "largest_force_eV_per_angstrom": 0.078, "relaxation_settled": true, "thickest_mixed_layer_angstrom": 4.6, "contact_atoms": 55, "contact_atoms_over_3.6_angstrom_from_the_semiconductors": 21, "structure_from_the_learned_potential": {"lattice_angstrom": [[8.004, 0.0, 0.0], [0.0, 12.006, 0.0], [0.01, 0.136, 37.174]], "species": ["Hf", "Hf", "Hf", "Sn", "Sn", "Sn", "Sn", "Hf", "P", "Hf", "Hf", "Hf", "Hf", "Hf", "P", "P", "Hf", "Hf", "P", "P", "Hf", "P", "P", "Hf", "In", "In", "In", "In", "In", "In", "P", "P", "P", "P", "P", "P", "Ga", "Ga", "Ga", "Ga", "Ga", "Ga", "P", "P", "P", "P", "P", "P", "In", "In", "In", "In", "In", "In", "P", "P", "P", "P", "P", "P", "Ga", "Ga", "Ga", "Ga", "Ga", "Ga", "P", "P", "P", "P", "P", "P", "In", "In", "In", "In", "In", "In", "P", "P", "P", "P", "P", "P", "Ga", "Ga", "Ga", "Ga", "Ga", "Ga", "P", "P", "P", "P", "P", "P", "In", "In", "In", "In", "In", "In", "P", "P", "P", "P", "P", "P", "Ga", "Ga", "Ga", "Ga", "Ga", "Ga", "P", "P", "P", "P", "Hf", "P", "Hf", "P", "P", "Hf", "Hf", "Hf", "Hf", "Sn", "P", "Sn", "Hf", "Sn", "Sn", "Hf", "Hf", "Hf", "Hf", "Hf", "Hf", "Hf", "Hf", "Hf", "Hf", "Hf", "Sn", "Sn", "Sn", "Sn", "Sn", "Sn", "Sn", "Sn", "Hf", "Hf", "Hf", "Hf", "Hf", "Hf", "Hf", "Hf"], "cartesian_positions_angstrom": [[1.004, 4.971, -15.092], [5.288, 2.027, -15.039], [5.206, 7.763, -15.034], [3.965, 4.838, -14.935], [3.965, 10.994, -14.922], [2.276, 7.965, -14.928], [2.331, 1.911, -14.906], [1.102, 10.934, -14.961], [7.149, 9.352, -14.903], [6.391, 11.5, -13.505], [-0.007, 2.272, -13.217], [7.926, 7.439, -13.149], [5.96, 4.765, -12.749], [3.002, 6.324, -12.633], [0.536, 4.824, -12.576], [0.671, 11.793, -12.551], [3.601, 9.287, -12.497], [2.971, 3.429, -12.454], [5.408, 2.098, -12.428], [5.393, 7.297, -12.445], [3.166, 0.372, -12.346], [1.655, 8.038, -11.286], [5.24, 11.043, -11.284], [7.424, 12.0, -10.358], [2.204, 10.437, -9.997], [2.076, 2.091, -9.985], [5.808, 3.097, -9.993], [2.178, 5.463, -9.901], [6.033, 6.121, -9.794], [5.82, 9.052, -9.67], [7.89, 1.964, -8.586], [7.984, 10.146, -8.558], [4.044, 2.077, -8.348], [0.15, 5.943, -8.398], [4.019, 6.017, -8.21], [3.935, 9.968, -8.185], [0.004, 0.044, -7.038], [-0.012, 4.033, -7.03], [0.032, 7.946, -7.095], [4.091, 12.04, -7.051], [4.006, 4.007, -6.97], [3.91, 7.995, -6.923], [6.047, 0.006, -5.712], [6.023, 3.985, -5.707], [6.022, 8.011, -5.759], [2.032, 12.029, -5.771], [1.98, 3.978, -5.718], [1.927, 8.012, -5.678], [6.003, 10.005, -4.164], [6.003, 2.001, -4.164], [6.003, 6.003, -4.164], [2.001, 10.005, -4.164], [2.001, 2.001, -4.164], [2.001, 6.003, -4.164], [8.004, 10.005, -2.616], [0.0, 2.001, -2.616], [0.0, 6.003, -2.616], [4.002, 10.005, -2.616], [4.002, 2.001, -2.616], [4.002, 6.003, -2.616], [0.0, 0.0, -1.308], [0.0, 4.002, -1.308], [0.0, 8.004, -1.308], [4.002, 12.006, -1.308], [4.002, 4.002, -1.308], [4.002, 8.004, -1.308], [6.003, 0.0, 0.0], [6.003, 4.002, 0.0], [6.003, 8.004, 0.0], [2.001, 12.006, 0.0], [2.001, 4.002, 0.0], [2.001, 8.004, 0.0], [6.003, 10.005, 1.549], [6.003, 2.001, 1.549], [6.003, 6.003, 1.549], [2.001, 10.005, 1.549], [2.001, 2.001, 1.549], [2.001, 6.003, 1.549], [8.004, 10.005, 3.098], [0.0, 2.001, 3.098], [0.0, 6.003, 3.098], [4.002, 10.005, 3.098], [4.002, 2.001, 3.098], [4.002, 6.003, 3.098], [0.0, 0.0, 4.406], [0.0, 4.002, 4.406], [0.0, 8.004, 4.406], [4.002, 12.006, 4.406], [4.002, 4.002, 4.406], [4.002, 8.004, 4.406], [6.006, 0.086, 5.724], [6.01, 3.947, 5.774], [6.004, 7.986, 5.725], [2.005, 11.999, 5.687], [1.993, 3.966, 5.722], [1.998, 7.996, 5.654], [1.996, 9.976, 7.184], [6.042, 10.061, 7.176], [1.963, 6.022, 7.191], [5.97, 5.97, 7.282], [2.066, 1.949, 7.282], [6.038, 1.992, 7.458], [4.024, 10.086, 8.66], [3.914, 5.977, 8.79], [0.012, 10.027, 8.755], [8.0, 6.027, 8.817], [0.133, 1.825, 8.958], [3.971, 2.021, 9.019], [3.974, 8.08, 9.865], [0.554, 3.965, 9.915], [3.245, 4.089, 10.119], [3.494, 11.905, 10.099], [7.878, 8.087, 10.073], [0.734, 11.701, 10.307], [2.049, 8.718, 11.25], [5.783, 8.238, 11.37], [7.138, 3.646, 11.762], [4.934, 0.023, 12.148], [7.379, 1.15, 12.287], [4.23, 4.948, 12.415], [6.73, 6.036, 12.403], [1.852, 1.802, 12.458], [1.194, 6.984, 12.49], [1.647, 4.387, 12.602], [2.362, 11.259, 12.643], [4.198, 2.347, 13.062], [3.757, 7.485, 12.94], [7.901, 11.061, 14.499], [3.114, 9.513, 14.591], [6.247, 7.875, 14.693], [4.919, 11.348, 14.717], [7.858, 4.94, 14.879], [6.447, 2.13, 14.843], [1.142, 7.898, 14.908], [4.84, 5.015, 14.959], [1.457, 1.904, 14.989], [4.16, 2.068, 16.6], [4.132, 7.977, 16.563], [2.025, 11.009, 16.522], [2.093, 5.052, 16.679], [7.15, 0.486, 17.201], [7.127, 6.526, 17.286], [7.105, 3.507, 17.324], [7.113, 9.518, 17.072], [4.646, 11.04, 17.655], [4.676, 5.028, 17.802], [1.57, 2.029, 17.829], [1.575, 8.041, 17.764], [5.579, 1.971, 19.268], [5.567, 8.058, 19.224], [0.673, 10.999, 19.248], [0.696, 4.99, 19.267], [3.155, 3.524, 19.814], [3.148, 9.553, 19.798], [3.112, 0.524, 19.798], [3.131, 6.534, 19.816], [0.124, 1.948, 20.486], [0.157, 7.984, 20.367], [6.071, 10.99, 20.327], [6.112, 5.076, 20.374]]}, "structure_relaxed_in_r2scan": {"lattice_angstrom": [[8.004, 0.0, 0.0], [0.0, 12.006, 0.0], [-0.01, 0.137, 37.232]], "species": ["Hf", "Hf", "Hf", "Sn", "Sn", "Sn", "Sn", "Hf", "P", "Hf", "Hf", "Hf", "Hf", "Hf", "P", "P", "Hf", "Hf", "P", "P", "Hf", "P", "P", "Hf", "In", "In", "In", "In", "In", "In", "P", "P", "P", "P", "P", "P", "Ga", "Ga", "Ga", "Ga", "Ga", "Ga", "P", "P", "P", "P", "P", "P", "In", "In", "In", "In", "In", "In", "P", "P", "P", "P", "P", "P", "Ga", "Ga", "Ga", "Ga", "Ga", "Ga", "P", "P", "P", "P", "P", "P", "In", "In", "In", "In", "In", "In", "P", "P", "P", "P", "P", "P", "Ga", "Ga", "Ga", "Ga", "Ga", "Ga", "P", "P", "P", "P", "P", "P", "In", "In", "In", "In", "In", "In", "P", "P", "P", "P", "P", "P", "Ga", "Ga", "Ga", "Ga", "Ga", "Ga", "P", "P", "P", "P", "Hf", "P", "Hf", "P", "P", "Hf", "Hf", "Hf", "Hf", "Sn", "P", "Sn", "Hf", "Sn", "Sn", "Hf", "Hf", "Hf", "Hf", "Hf", "Hf", "Hf", "Hf", "Hf", "Hf", "Hf", "Sn", "Sn", "Sn", "Sn", "Sn", "Sn", "Sn", "Sn", "Hf", "Hf", "Hf", "Hf", "Hf", "Hf", "Hf", "Hf"], "cartesian_positions_angstrom": [[0.987, 4.957, -15.116], [5.306, 2.095, -15.064], [5.21, 7.822, -15.094], [3.956, 4.863, -14.926], [3.987, 10.945, -14.933], [2.27, 8.01, -14.943], [2.326, 1.91, -14.904], [1.118, 10.972, -14.983], [7.169, 9.384, -14.882], [6.403, 11.572, -13.53], [-0.049, 2.323, -13.243], [7.899, 7.412, -13.164], [5.884, 4.786, -12.65], [2.897, 6.333, -12.634], [0.496, 4.843, -12.61], [0.68, 11.809, -12.551], [3.618, 9.292, -12.492], [2.917, 3.452, -12.428], [5.369, 2.135, -12.474], [5.326, 7.319, -12.534], [3.189, 0.409, -12.355], [1.631, 8.071, -11.291], [5.277, 11.088, -11.295], [7.489, 11.955, -10.331], [2.23, 10.495, -10.006], [2.064, 2.056, -9.967], [5.761, 3.125, -10.007], [2.202, 5.317, -9.909], [6.074, 6.164, -9.811], [5.788, 9.04, -9.717], [7.862, 1.963, -8.584], [7.994, 10.102, -8.552], [4.048, 2.06, -8.333], [0.177, 5.921, -8.402], [4.033, 5.994, -8.236], [3.937, 9.979, -8.187], [-0.019, 0.029, -7.067], [-0.015, 4.018, -7.036], [0.044, 7.926, -7.097], [4.083, 12.038, -7.038], [4.002, 3.997, -6.97], [3.922, 7.976, -6.95], [6.041, 0.001, -5.702], [6.02, 3.988, -5.698], [6.024, 8.009, -5.758], [2.013, 12.028, -5.767], [1.978, 3.978, -5.708], [1.945, 8.009, -5.678], [6.003, 10.005, -4.164], [6.003, 2.001, -4.164], [6.003, 6.003, -4.164], [2.001, 10.005, -4.164], [2.001, 2.001, -4.164], [2.001, 6.003, -4.164], [8.004, 10.005, -2.616], [0.0, 2.001, -2.616], [0.0, 6.003, -2.616], [4.002, 10.005, -2.616], [4.002, 2.001, -2.616], [4.002, 6.003, -2.616], [0.0, 0.0, -1.308], [0.0, 4.002, -1.308], [0.0, 8.004, -1.308], [4.002, 12.006, -1.308], [4.002, 4.002, -1.308], [4.002, 8.004, -1.308], [6.003, 0.0, 0.0], [6.003, 4.002, 0.0], [6.003, 8.004, 0.0], [2.001, 12.006, 0.0], [2.001, 4.002, 0.0], [2.001, 8.004, 0.0], [6.003, 10.005, 1.549], [6.003, 2.001, 1.549], [6.003, 6.003, 1.549], [2.001, 10.005, 1.549], [2.001, 2.001, 1.549], [2.001, 6.003, 1.549], [8.004, 10.005, 3.098], [0.0, 2.001, 3.098], [0.0, 6.003, 3.098], [4.002, 10.005, 3.098], [4.002, 2.001, 3.098], [4.002, 6.003, 3.098], [0.0, 0.0, 4.406], [0.0, 4.002, 4.406], [0.0, 8.004, 4.406], [4.002, 12.006, 4.406], [4.002, 4.002, 4.406], [4.002, 8.004, 4.406], [6.0, 0.087, 5.715], [6.009, 3.96, 5.768], [6.001, 7.986, 5.73], [2.012, 11.993, 5.678], [1.995, 3.982, 5.718], [2.003, 8.002, 5.66], [2.002, 9.98, 7.201], [6.016, 10.065, 7.179], [1.968, 6.033, 7.201], [5.966, 5.973, 7.303], [2.091, 1.952, 7.25], [6.042, 1.995, 7.443], [4.021, 10.079, 8.697], [3.908, 5.962, 8.811], [-0.003, 10.072, 8.729], [8.011, 6.056, 8.812], [0.155, 1.834, 8.89], [3.978, 2.024, 9.004], [3.968, 8.061, 9.903], [0.5, 3.968, 9.9], [3.196, 4.066, 10.135], [3.488, 11.933, 10.118], [7.888, 8.131, 10.054], [0.696, 11.763, 10.284], [2.019, 8.713, 11.273], [5.809, 8.211, 11.369], [7.12, 3.66, 11.727], [4.892, 0.013, 12.22], [7.303, 1.149, 12.361], [4.219, 4.964, 12.477], [6.699, 6.015, 12.475], [1.788, 1.808, 12.525], [1.196, 6.991, 12.531], [1.647, 4.379, 12.59], [2.308, 11.303, 12.627], [4.134, 2.379, 13.127], [3.762, 7.479, 12.976], [7.91, 11.042, 14.554], [3.057, 9.532, 14.576], [6.235, 7.924, 14.727], [4.96, 11.27, 14.778], [7.908, 4.92, 14.897], [6.361, 2.126, 14.879], [1.098, 7.897, 14.958], [4.898, 5.02, 14.992], [1.322, 1.978, 15.04], [4.133, 2.055, 16.65], [4.105, 8.002, 16.575], [2.042, 11.037, 16.552], [2.114, 4.979, 16.698], [7.164, 0.491, 17.196], [7.126, 6.516, 17.262], [7.123, 3.494, 17.33], [7.114, 9.522, 17.107], [4.652, 11.05, 17.72], [4.691, 5.032, 17.855], [1.573, 2.018, 17.874], [1.565, 8.024, 17.823], [5.577, 1.951, 19.298], [5.557, 8.033, 19.217], [0.69, 10.993, 19.265], [0.691, 4.998, 19.284], [3.153, 3.526, 19.87], [3.159, 9.537, 19.841], [3.11, 0.527, 19.871], [3.114, 6.529, 19.893], [0.136, 1.942, 20.493], [0.135, 7.988, 20.405], [6.083, 10.979, 20.353], [6.123, 5.031, 20.467]]}}, {"contact_face": "(10-10)", "contact_strains_percent": [1.0, -0.8], "area_angstrom2": 96.1, "formula": "Ga24Hf54In24P52Sn28", "electron_barrier_eV": 0.54, "hole_barrier_eV": 1.2, "interface_energy_J_per_m2": -0.01, "rough_electron_barriers_at_the_semiconductors_upper_and_lower_faces_from_the_field_in_its_middle_eV": [0.33, 0.74], "k_mesh": [6, 2, 1], "largest_force_eV_per_angstrom": 0.099, "relaxation_settled": true, "thickest_mixed_layer_angstrom": 2.3, "contact_atoms": 82, "contact_atoms_over_3.6_angstrom_from_the_semiconductors": 55, "structure_from_the_learned_potential": {"lattice_angstrom": [[4.002, 4.002, 0.0], [-12.006, 12.006, 0.0], [-0.643, 1.512, 41.754]], "species": ["Sn", "Sn", "Sn", "Sn", "Hf", "Hf", "Hf", "Hf", "Hf", "Hf", "Hf", "Hf", "Hf", "P", "Hf", "Sn", "Hf", "Hf", "Sn", "P", "P", "P", "Sn", "Sn", "Hf", "In", "In", "In", "In", "In", "In", "P", "P", "P", "P", "P", "P", "Ga", "Ga", "Ga", "Ga", "Ga", "Ga", "P", "P", "P", "P", "P", "P", "In", "In", "In", "In", "In", "In", "P", "P", "P", "P", "P", "P", "Ga", "Ga", "Ga", "Ga", "Ga", "Ga", "P", "P", "P", "P", "P", "P", "In", "In", "In", "In", "In", "In", "P", "P", "P", "P", "P", "P", "Ga", "Ga", "Ga", "Ga", "Ga", "Ga", "P", "P", "P", "P", "P", "P", "In", "In", "In", "In", "In", "In", "P", "P", "P", "P", "P", "P", "Ga", "Ga", "Ga", "Ga", "Hf", "Ga", "Ga", "P", "P", "Hf", "Hf", "Hf", "P", "P", "P", "Hf", "P", "Hf", "Hf", "Hf", "Hf", "Hf", "Sn", "Sn", "Sn", "Sn", "Hf", "Hf", "Hf", "Hf", "Hf", "Hf", "Hf", "Hf", "Hf", "Hf", "Hf", "Sn", "Sn", "Sn", "Sn", "Sn", "Sn", "Sn", "Sn", "Hf", "Hf", "Hf", "Hf", "Hf", "Hf", "Hf", "Hf", "Hf", "Hf", "Hf", "Hf", "Sn", "Sn", "Sn", "Sn", "Hf", "Hf", "Hf", "Hf", "Hf", "Hf", "Hf", "Hf", "Sn", "Sn", "Sn", "Sn"], "cartesian_positions_angstrom": [[-10.663, 13.189, -15.47], [-6.246, 12.693, -15.485], [-0.242, 6.697, -15.439], [-4.631, 7.075, -15.473], [-7.444, 7.86, -14.998], [-5.444, 9.882, -14.971], [0.544, 3.933, -14.702], [-1.456, 1.926, -14.7], [-8.71, 11.15, -14.443], [-8.171, 14.749, -14.355], [-2.206, 8.656, -14.359], [-2.689, 5.134, -14.302], [1.101, 1.354, -12.605], [-8.405, 13.005, -12.603], [-5.963, 12.365, -12.58], [-7.161, 9.456, -12.605], [-0.011, 6.472, -12.557], [-4.971, 7.389, -12.589], [-3.813, 10.254, -12.482], [-10.446, 10.881, -12.426], [-4.477, 4.916, -12.349], [-2.517, 6.929, -12.334], [-1.096, 3.614, -12.216], [2.204, 4.19, -12.165], [-8.511, 11.246, -10.844], [-5.726, 9.706, -10.076], [-1.87, 5.669, -9.978], [-2.026, 2.016, -9.91], [1.914, 1.887, -9.866], [-5.907, 6.529, -9.915], [-6.196, 13.094, -9.744], [-8.015, 10.058, -8.471], [-3.908, 5.953, -8.413], [-8.084, 14.016, -8.301], [0.012, 6.016, -8.292], [-3.884, 10.011, -8.355], [-0.057, 2.053, -8.289], [-7.994, 8.009, -7.055], [-8.067, 12.009, -6.994], [-3.988, 4.03, -7.02], [-3.906, 7.978, -7.07], [-0.021, 0.042, -7.006], [-0.017, 4.025, -6.975], [-6.009, 12.005, -5.751], [-10.04, 11.992, -5.702], [-1.969, 8.007, -5.714], [-5.959, 8.012, -5.773], [1.992, 3.996, -5.707], [-2.011, 4.007, -5.698], [-6.003, 10.005, -4.164], [-10.005, 10.005, -4.164], [-2.001, 6.003, -4.164], [-6.003, 6.003, -4.164], [-10.005, 14.007, -4.164], [-2.001, 2.001, -4.164], [-4.002, 10.005, -2.616], [-8.004, 10.005, -2.616], [0.0, 6.003, -2.616], [-4.002, 6.003, -2.616], [-8.004, 14.007, -2.616], [0.0, 2.001, -2.616], [-8.004, 8.004, -1.308], [-8.004, 12.006, -1.308], [-4.002, 4.002, -1.308], [-4.002, 8.004, -1.308], [0.0, 0.0, -1.308], [0.0, 4.002, -1.308], [-6.003, 12.006, 0.0], [-10.005, 12.006, 0.0], [-2.001, 8.004, 0.0], [-6.003, 8.004, 0.0], [2.001, 4.002, 0.0], [-2.001, 4.002, 0.0], [-6.003, 10.005, 1.549], [-10.005, 10.005, 1.549], [-2.001, 6.003, 1.549], [-6.003, 6.003, 1.549], [-10.005, 14.007, 1.549], [-2.001, 2.001, 1.549], [-4.002, 10.005, 3.098], [-8.004, 10.005, 3.098], [0.0, 6.003, 3.098], [-4.002, 6.003, 3.098], [-8.004, 14.007, 3.098], [0.0, 2.001, 3.098], [-8.004, 8.004, 4.406], [-8.004, 12.006, 4.406], [-4.002, 4.002, 4.406], [-4.002, 8.004, 4.406], [0.0, 0.0, 4.406], [0.0, 4.002, 4.406], [-6.027, 11.903, 5.762], [-9.989, 11.962, 5.727], [-2.005, 8.056, 5.685], [-6.018, 7.934, 5.73], [2.023, 4.083, 5.693], [-2.004, 4.036, 5.744], [-9.905, 14.05, 7.103], [-2.122, 6.104, 7.221], [-9.926, 9.931, 7.248], [1.914, 6.045, 7.306], [-1.999, 9.968, 7.343], [-6.085, 9.854, 7.344], [0.098, 2.098, 8.674], [-0.163, 6.212, 8.835], [-4.043, 9.78, 8.869], [-7.922, 13.872, 8.871], [-3.987, 6.028, 8.943], [-8.095, 9.712, 8.987], [-0.358, 4.138, 9.895], [-3.064, 4.067, 9.925], [-4.76, 11.614, 10.101], [-7.804, 11.807, 10.198], [1.99, 2.348, 10.327], [-3.995, 7.936, 10.416], [-11.293, 11.748, 10.408], [2.113, 4.75, 11.024], [-2.034, 8.324, 11.877], [-0.562, 6.234, 11.897], [-1.51, 2.989, 12.11], [-8.268, 9.509, 12.096], [-5.706, 8.696, 12.113], [-6.977, 14.018, 12.3], [-3.226, 4.846, 12.29], [-6.2, 11.444, 12.377], [0.871, 2.135, 12.604], [-9.426, 12.328, 12.659], [-3.086, 10.445, 12.769], [3.195, 3.759, 13.178], [-3.825, 7.067, 13.374], [-0.699, 8.07, 14.422], [1.443, 5.761, 14.593], [-1.667, 5.106, 14.567], [-4.536, 11.933, 14.714], [-7.889, 11.114, 14.756], [-5.712, 9.09, 14.712], [-6.711, 13.963, 14.83], [0.365, 2.832, 14.912], [-2.789, 10.16, 16.182], [3.094, 4.173, 16.509], [-3.372, 6.673, 16.441], [-9.427, 12.788, 16.561], [-2.124, 3.44, 17.052], [-8.138, 9.467, 17.172], [-0.117, 5.436, 17.125], [-6.154, 11.474, 17.135], [-0.948, 8.255, 17.396], [-6.944, 14.303, 17.642], [-5.289, 8.631, 17.507], [0.655, 2.644, 17.712], [-2.303, 5.59, 19.082], [-8.299, 11.642, 19.136], [-3.903, 11.211, 19.016], [2.057, 5.283, 19.15], [-3.084, 8.404, 19.455], [-9.121, 14.458, 19.588], [-5.098, 6.409, 19.444], [-11.121, 12.456, 19.605], [-6.386, 9.695, 20.166], [-0.426, 3.76, 20.298], [0.099, 7.191, 20.08], [-5.796, 13.133, 20.21], [-2.557, 5.872, 21.972], [-8.62, 11.96, 21.957], [-3.608, 10.92, 21.894], [2.406, 4.943, 22.014], [-4.724, 8.038, 21.896], [1.245, 2.104, 21.984], [-1.459, 8.781, 21.899], [-7.437, 14.781, 21.976], [-5.792, 13.121, 23.662], [0.166, 7.166, 23.665], [-6.367, 9.67, 23.652], [-0.378, 3.731, 23.688], [-5.074, 6.39, 24.336], [-11.111, 12.456, 24.384], [-3.075, 8.39, 24.332], [-9.105, 14.453, 24.372], [-3.909, 11.211, 24.751], [2.041, 5.318, 24.865], [-8.259, 11.58, 24.754], [-2.24, 5.568, 24.873]]}, "structure_relaxed_in_r2scan": {"lattice_angstrom": [[4.002, 4.002, 0.0], [-12.006, 12.006, 0.0], [-0.636, 1.545, 41.796]], "species": ["Sn", "Sn", "Sn", "Sn", "Hf", "Hf", "Hf", "Hf", "Hf", "Hf", "Hf", "Hf", "Hf", "P", "Hf", "Sn", "Hf", "Hf", "Sn", "P", "P", "P", "Sn", "Sn", "Hf", "In", "In", "In", "In", "In", "In", "P", "P", "P", "P", "P", "P", "Ga", "Ga", "Ga", "Ga", "Ga", "Ga", "P", "P", "P", "P", "P", "P", "In", "In", "In", "In", "In", "In", "P", "P", "P", "P", "P", "P", "Ga", "Ga", "Ga", "Ga", "Ga", "Ga", "P", "P", "P", "P", "P", "P", "In", "In", "In", "In", "In", "In", "P", "P", "P", "P", "P", "P", "Ga", "Ga", "Ga", "Ga", "Ga", "Ga", "P", "P", "P", "P", "P", "P", "In", "In", "In", "In", "In", "In", "P", "P", "P", "P", "P", "P", "Ga", "Ga", "Ga", "Ga", "Hf", "Ga", "Ga", "P", "P", "Hf", "Hf", "Hf", "P", "P", "P", "Hf", "P", "Hf", "Hf", "Hf", "Hf", "Hf", "Sn", "Sn", "Sn", "Sn", "Hf", "Hf", "Hf", "Hf", "Hf", "Hf", "Hf", "Hf", "Hf", "Hf", "Hf", "Sn", "Sn", "Sn", "Sn", "Sn", "Sn", "Sn", "Sn", "Hf", "Hf", "Hf", "Hf", "Hf", "Hf", "Hf", "Hf", "Hf", "Hf", "Hf", "Hf", "Sn", "Sn", "Sn", "Sn", "Hf", "Hf", "Hf", "Hf", "Hf", "Hf", "Hf", "Hf", "Sn", "Sn", "Sn", "Sn"], "cartesian_positions_angstrom": [[-10.708, 13.165, -15.528], [-6.271, 12.676, -15.508], [-0.257, 6.653, -15.45], [-4.653, 7.052, -15.552], [-7.464, 7.841, -15.055], [-5.471, 9.851, -15.016], [0.546, 3.884, -14.726], [-1.472, 1.875, -14.717], [-8.771, 11.174, -14.403], [-8.206, 14.722, -14.378], [-2.204, 8.595, -14.362], [-2.76, 5.126, -14.288], [1.133, 1.281, -12.643], [-8.379, 12.998, -12.585], [-5.952, 12.324, -12.551], [-7.152, 9.431, -12.666], [-0.075, 6.439, -12.526], [-4.982, 7.323, -12.65], [-3.85, 10.227, -12.555], [-10.522, 10.828, -12.436], [-4.494, 4.871, -12.329], [-2.563, 6.904, -12.392], [-1.12, 3.555, -12.271], [2.136, 4.186, -12.179], [-8.57, 11.215, -10.906], [-5.748, 9.801, -10.126], [-1.791, 5.78, -9.975], [-2.071, 1.993, -9.903], [1.907, 1.881, -9.881], [-5.874, 6.535, -9.954], [-6.2, 13.063, -9.734], [-8.01, 10.072, -8.474], [-3.882, 5.966, -8.416], [-8.076, 14.011, -8.308], [0.032, 6.012, -8.204], [-3.888, 10.014, -8.381], [-0.068, 2.053, -8.291], [-7.994, 8.011, -7.075], [-8.055, 12.006, -7.003], [-3.99, 4.046, -7.001], [-3.916, 7.984, -7.079], [-0.002, 0.04, -7.02], [-0.011, 4.005, -6.946], [-5.999, 12.011, -5.74], [-10.026, 11.998, -5.693], [-1.981, 8.016, -5.7], [-5.97, 8.015, -5.767], [2.01, 3.992, -5.694], [-2.012, 4.01, -5.675], [-6.003, 10.005, -4.164], [-10.005, 10.005, -4.164], [-2.001, 6.003, -4.164], [-6.003, 6.003, -4.164], [-10.005, 14.007, -4.164], [-2.001, 2.001, -4.164], [-4.002, 10.005, -2.616], [-8.004, 10.005, -2.616], [0.0, 6.003, -2.616], [-4.002, 6.003, -2.616], [-8.004, 14.007, -2.616], [0.0, 2.001, -2.616], [-8.004, 8.004, -1.308], [-8.004, 12.006, -1.308], [-4.002, 4.002, -1.308], [-4.002, 8.004, -1.308], [0.0, 0.0, -1.308], [0.0, 4.002, -1.308], [-6.003, 12.006, 0.0], [-10.005, 12.006, 0.0], [-2.001, 8.004, 0.0], [-6.003, 8.004, 0.0], [2.001, 4.002, 0.0], [-2.001, 4.002, 0.0], [-6.003, 10.005, 1.549], [-10.005, 10.005, 1.549], [-2.001, 6.003, 1.549], [-6.003, 6.003, 1.549], [-10.005, 14.007, 1.549], [-2.001, 2.001, 1.549], [-4.002, 10.005, 3.098], [-8.004, 10.005, 3.098], [0.0, 6.003, 3.098], [-4.002, 6.003, 3.098], [-8.004, 14.007, 3.098], [0.0, 2.001, 3.098], [-8.004, 8.004, 4.406], [-8.004, 12.006, 4.406], [-4.002, 4.002, 4.406], [-4.002, 8.004, 4.406], [0.0, 0.0, 4.406], [0.0, 4.002, 4.406], [-6.021, 11.904, 5.748], [-9.995, 11.976, 5.722], [-2.007, 8.067, 5.683], [-6.012, 7.939, 5.729], [2.02, 4.067, 5.682], [-2.005, 4.035, 5.737], [-9.927, 14.053, 7.139], [-2.117, 6.11, 7.223], [-9.938, 9.933, 7.238], [1.95, 6.024, 7.294], [-2.001, 9.974, 7.365], [-6.052, 9.862, 7.355], [0.074, 2.124, 8.736], [-0.12, 6.216, 8.771], [-4.021, 9.803, 8.894], [-7.935, 13.937, 8.847], [-3.982, 6.023, 8.946], [-8.087, 9.754, 8.933], [-0.455, 4.206, 9.887], [-3.138, 4.051, 9.965], [-4.773, 11.678, 10.076], [-7.859, 11.826, 10.176], [1.986, 2.389, 10.308], [-3.998, 7.922, 10.429], [-11.254, 11.738, 10.464], [2.03, 4.805, 11.029], [-1.973, 8.334, 11.843], [-0.536, 6.187, 11.987], [-1.5, 3.014, 12.146], [-8.258, 9.506, 12.148], [-5.683, 8.776, 12.097], [-6.951, 14.042, 12.305], [-3.204, 4.879, 12.358], [-6.233, 11.475, 12.328], [0.905, 2.15, 12.589], [-9.378, 12.357, 12.666], [-3.188, 10.426, 12.652], [3.198, 3.796, 13.099], [-3.758, 7.142, 13.357], [-0.618, 8.085, 14.494], [1.482, 5.756, 14.63], [-1.627, 5.141, 14.615], [-4.56, 11.893, 14.7], [-7.857, 11.104, 14.755], [-5.709, 9.018, 14.674], [-6.727, 14.012, 14.832], [0.393, 2.857, 14.887], [-2.774, 10.12, 16.142], [3.13, 4.153, 16.525], [-3.382, 6.682, 16.425], [-9.451, 12.775, 16.499], [-2.105, 3.445, 17.054], [-8.132, 9.447, 17.166], [-0.088, 5.435, 17.125], [-6.148, 11.451, 17.135], [-0.932, 8.244, 17.428], [-6.938, 14.272, 17.66], [-5.292, 8.617, 17.494], [0.673, 2.644, 17.706], [-2.295, 5.592, 19.085], [-8.32, 11.645, 19.109], [-3.903, 11.2, 19.015], [2.076, 5.272, 19.126], [-3.095, 8.407, 19.452], [-9.121, 14.454, 19.602], [-5.103, 6.412, 19.451], [-11.12, 12.45, 19.604], [-6.391, 9.688, 20.143], [-0.403, 3.75, 20.279], [0.122, 7.169, 20.117], [-5.799, 13.133, 20.214], [-2.546, 5.87, 22.002], [-8.59, 11.933, 21.962], [-3.631, 10.935, 21.911], [2.349, 4.987, 22.01], [-4.731, 8.035, 21.902], [1.243, 2.085, 21.998], [-1.471, 8.793, 21.896], [-7.453, 14.795, 21.994], [-5.782, 13.11, 23.682], [0.137, 7.15, 23.69], [-6.422, 9.694, 23.641], [-0.409, 3.75, 23.678], [-5.079, 6.377, 24.346], [-11.124, 12.459, 24.406], [-3.059, 8.371, 24.342], [-9.122, 14.462, 24.39], [-3.908, 11.189, 24.785], [2.033, 5.311, 24.881], [-8.294, 11.62, 24.803], [-2.257, 5.561, 24.934]]}}], "notes_on_the_results": {"notes": ["in cells 1 and 2 the two interfaces together are rich in the semiconductor's anions, as the search could choose among a face's endings and add atoms; a real contact with fewer to draw on could have another barrier", "in all of its cells the two crystals have mixed, so the interface isn't abrupt: the barrier there is that of the mixed layer found, and not of the contact's own crystal and face, and the interface energy includes the heat of that reaction, as far as this thin cell and short search let it go", "the search could add or remove atoms at the chemical potentials given, as if from a reservoir, and the interface energy includes what that gained; had the two crystals been their only source, with pure elements left over or the alloy's proportions shifted, the same cells would give 0.19 J/m², or less if those elements reacted in turn", "along (001) this ordered alloy is a stack of pure planes, and the search tried only three of each face's four endings, so which parent compound's layer meets the contact, and a surplus of up to a plane, may come from that limit or from only a slight preference"]}, "run_times": ["structure search with the learned potential PET-MAD, 2 runs (160 to 182 atoms): 610 to 976 s each on 16 vCPUs (AMD EPYC, Intel Xeon).", "r²SCAN relaxation in our DFT code, 2 runs (160 to 182 atoms): 679 to 832 s each on 16 vCPUs (Intel Xeon).", "r²SCAN single point in our DFT code (160 atoms): 1,850 s on 16 vCPUs (AMD EPYC).", "r²SCAN single point in our DFT code (182 atoms): 219 s on 60 vCPUs (AMD EPYC)."]}